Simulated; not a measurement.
{"series": "The ions of WCl₄₋ₙBrₙ, in the gas", "what_changes": "the number of Cl ligands that Br replaces, n", "about": "These values are gathered from the members' own records, and the series may have further members that aren't given here. A pair of members is compared in the methods that have both. The methods disagree on it if two put it in opposite orders, each by more than any stated margin, and it's otherwise too close to tell if one is within that margin. Signs are counted likewise. A percentage is null where the mean size is within the margin. Agreement between methods doesn't show that they're right.", "quantities": [{"quantity": "the vertical ionisation energy, in eV", "methods_and_checks": ["Single points in PySCF, in a triple-zeta basis with diffuse functions (quadruple zeta for CCSD(T)), on ωB97X-D3(BJ) structures, with a shared spin–orbit shift and, unless the value is vertical, zero-point energy. A member may never have been made. The check that follows covers only the members that are marked as within it. On 24 measured vertical ionisation energies of transition metals' compounds (d⁰ and d¹⁰ halides and oxides, metallocenes and two carbonyls), ωB97M-V is off by a mean of 0.22 eV (2.3%), which passes the limit of 5% that was set beforehand, as do its trends."], "members": [{"member": "WCl4", "ωB97M-V": 8.52, "PBE0-D3(BJ)": 8.37, "r²SCAN-D4": 8.2, "B2GP-PLYP-D3(BJ)": 8.2, "CCSD(T)": 8.32}, {"member": "WCl3Br", "ωB97M-V": 8.41, "PBE0-D3(BJ)": 8.24, "r²SCAN-D4": 8.07, "B2GP-PLYP-D3(BJ)": 8.05, "CCSD(T)": 8.19}, {"member": "WCl2Br2", "ωB97M-V": 8.33, "PBE0-D3(BJ)": 8.14, "r²SCAN-D4": 7.97, "B2GP-PLYP-D3(BJ)": 7.92, "CCSD(T)": 8.08}, {"member": "WClBr3", "ωB97M-V": 8.25, "PBE0-D3(BJ)": 8.04, "r²SCAN-D4": 7.88, "B2GP-PLYP-D3(BJ)": 7.81, "CCSD(T)": 7.98}, {"member": "WBr4", "ωB97M-V": 8.19, "PBE0-D3(BJ)": 7.96, "r²SCAN-D4": 7.8, "B2GP-PLYP-D3(BJ)": 7.71, "CCSD(T)": 7.91}], "agreement": {"margin": 0.05, "all methods": {"on_each_member's_sign": {"agree": 5, "disagree": 0}, "on_each_pair's_order": {"agree": 10, "disagree": 0}}, "PBE0-D3(BJ) against ωB97M-V": {"on_each_member's_sign": {"agree": 5, "disagree": 0}, "on_each_pair's_order": {"agree": 10, "disagree": 0}, "mean_difference": -0.19, "mean_absolute_difference_as_percent_of_the_mean_size": 2.3, "mean_absolute_difference_in_changes_between_members_as_percent_of_their_mean_size": 24.4}, "r²SCAN-D4 against ωB97M-V": {"on_each_member's_sign": {"agree": 5, "disagree": 0}, "on_each_pair's_order": {"agree": 10, "disagree": 0}, "mean_difference": -0.356, "mean_absolute_difference_as_percent_of_the_mean_size": 4.3, "mean_absolute_difference_in_changes_between_members_as_percent_of_their_mean_size": 20.7}, "B2GP-PLYP-D3(BJ) against ωB97M-V": {"on_each_member's_sign": {"agree": 5, "disagree": 0}, "on_each_pair's_order": {"agree": 10, "disagree": 0}, "mean_difference": -0.402, "mean_absolute_difference_as_percent_of_the_mean_size": 4.8, "mean_absolute_difference_in_changes_between_members_as_percent_of_their_mean_size": 48.8}, "CCSD(T) against ωB97M-V": {"on_each_member's_sign": {"agree": 5, "disagree": 0}, "on_each_pair's_order": {"agree": 10, "disagree": 0}, "mean_difference": -0.244, "mean_absolute_difference_as_percent_of_the_mean_size": 2.9, "mean_absolute_difference_in_changes_between_members_as_percent_of_their_mean_size": 25.6}}}, {"quantity": "the adiabatic ionisation energy, in eV", "methods_and_checks": ["Single points in PySCF, in a triple-zeta basis with diffuse functions (quadruple zeta for CCSD(T)), on ωB97X-D3(BJ) structures, with a shared spin–orbit shift and, unless the value is vertical, zero-point energy. A member may never have been made. Each ion has the lowest form that any start reached. Other isomers weren't searched for, and may lie lower. The check that follows covers only the members that are marked as within it. On 23 measured adiabatic ionisation energies of transition metals' compounds (small oxides, carbonyls, Cp compounds and three monofluorides), ωB97M-V is off by a mean of 0.22 eV (2.9%), which passes the limit of 5% that was set beforehand, as do its trends."], "members": [{"member": "WCl4", "ωB97M-V": 8.25, "PBE0-D3(BJ)": 8.09, "r²SCAN-D4": 7.96, "B2GP-PLYP-D3(BJ)": 7.98, "CCSD(T)": 8.13}, {"member": "WCl3Br", "ωB97M-V": 8.18, "PBE0-D3(BJ)": 8.01, "r²SCAN-D4": 7.88, "B2GP-PLYP-D3(BJ)": 7.87, "CCSD(T)": 8.04}, {"member": "WCl2Br2", "ωB97M-V": 8.11, "PBE0-D3(BJ)": 7.92, "r²SCAN-D4": 7.79, "B2GP-PLYP-D3(BJ)": 7.77, "CCSD(T)": 7.95}, {"member": "WClBr3", "ωB97M-V": 8.05, "PBE0-D3(BJ)": 7.85, "r²SCAN-D4": 7.73, "B2GP-PLYP-D3(BJ)": 7.68, "CCSD(T)": 7.88}, {"member": "WBr4", "ωB97M-V": 8.0, "PBE0-D3(BJ)": 7.78, "r²SCAN-D4": 7.67, "B2GP-PLYP-D3(BJ)": 7.59, "CCSD(T)": 7.82}], "agreement": {"margin": 0.05, "all methods": {"on_each_member's_sign": {"agree": 5, "disagree": 0}, "on_each_pair's_order": {"agree": 9, "disagree": 0, "too_close_to_tell": 1}}, "PBE0-D3(BJ) against ωB97M-V": {"on_each_member's_sign": {"agree": 5, "disagree": 0}, "on_each_pair's_order": {"agree": 9, "disagree": 0, "too_close_to_tell": 1}, "mean_difference": -0.188, "mean_absolute_difference_as_percent_of_the_mean_size": 2.3, "mean_absolute_difference_in_changes_between_members_as_percent_of_their_mean_size": 23.8}, "r²SCAN-D4 against ωB97M-V": {"on_each_member's_sign": {"agree": 5, "disagree": 0}, "on_each_pair's_order": {"agree": 9, "disagree": 0, "too_close_to_tell": 1}, "mean_difference": -0.312, "mean_absolute_difference_as_percent_of_the_mean_size": 3.8, "mean_absolute_difference_in_changes_between_members_as_percent_of_their_mean_size": 15.9}, "B2GP-PLYP-D3(BJ) against ωB97M-V": {"on_each_member's_sign": {"agree": 5, "disagree": 0}, "on_each_pair's_order": {"agree": 9, "disagree": 0, "too_close_to_tell": 1}, "mean_difference": -0.34, "mean_absolute_difference_as_percent_of_the_mean_size": 4.2, "mean_absolute_difference_in_changes_between_members_as_percent_of_their_mean_size": 54.0}, "CCSD(T) against ωB97M-V": {"on_each_member's_sign": {"agree": 5, "disagree": 0}, "on_each_pair's_order": {"agree": 9, "disagree": 0, "too_close_to_tell": 1}, "mean_difference": -0.154, "mean_absolute_difference_as_percent_of_the_mean_size": 1.9, "mean_absolute_difference_in_changes_between_members_as_percent_of_their_mean_size": 23.8}}}, {"quantity": "the adiabatic electron affinity, in eV", "methods_and_checks": ["Single points in PySCF, in a triple-zeta basis with diffuse functions (quadruple zeta for CCSD(T)), on ωB97X-D3(BJ) structures, with a shared spin–orbit shift and, unless the value is vertical, zero-point energy. A member may never have been made. Each ion has the lowest form that any start reached. Other isomers weren't searched for, and may lie lower. The check that follows covers only the members that are marked as within it. On 36 measured adiabatic electron affinities of transition metals' compounds (mostly oxides and carbonyls, with only two halides), ωB97M-V is off by a mean of 0.20 eV (9.8%), which passes the limit of 12% that was set beforehand, as do its trends."], "members": [{"member": "WCl4", "ωB97M-V": 2.3, "PBE0-D3(BJ)": 2.12, "r²SCAN-D4": 1.97, "B2GP-PLYP-D3(BJ)": 2.1, "CCSD(T)": 2.26}, {"member": "WCl3Br", "ωB97M-V": 2.34, "PBE0-D3(BJ)": 2.16, "r²SCAN-D4": 2.0, "B2GP-PLYP-D3(BJ)": 2.12, "CCSD(T)": 2.3}, {"member": "WCl2Br2", "ωB97M-V": 2.39, "PBE0-D3(BJ)": 2.2, "r²SCAN-D4": 2.03, "B2GP-PLYP-D3(BJ)": 2.14, "CCSD(T)": 2.33}, {"member": "WClBr3", "ωB97M-V": 2.43, "PBE0-D3(BJ)": 2.23, "r²SCAN-D4": 2.06, "B2GP-PLYP-D3(BJ)": 2.16, "CCSD(T)": 2.36}, {"member": "WBr4", "ωB97M-V": 2.47, "PBE0-D3(BJ)": 2.27, "r²SCAN-D4": 2.09, "B2GP-PLYP-D3(BJ)": 2.17, "CCSD(T)": 2.39}], "agreement": {"margin": 0.05, "all methods": {"on_each_member's_sign": {"agree": 5, "disagree": 0}, "on_each_pair's_order": {"agree": 2, "disagree": 0, "too_close_to_tell": 8}}, "PBE0-D3(BJ) against ωB97M-V": {"on_each_member's_sign": {"agree": 5, "disagree": 0}, "on_each_pair's_order": {"agree": 6, "disagree": 0, "too_close_to_tell": 4}, "mean_difference": -0.19, "mean_absolute_difference_as_percent_of_the_mean_size": 8.0, "mean_absolute_difference_in_changes_between_members_as_percent_of_their_mean_size": 14.0}, "r²SCAN-D4 against ωB97M-V": {"on_each_member's_sign": {"agree": 5, "disagree": 0}, "on_each_pair's_order": {"agree": 6, "disagree": 0, "too_close_to_tell": 4}, "mean_difference": -0.356, "mean_absolute_difference_as_percent_of_the_mean_size": 14.9, "mean_absolute_difference_in_changes_between_members_as_percent_of_their_mean_size": 30.2}, "B2GP-PLYP-D3(BJ) against ωB97M-V": {"on_each_member's_sign": {"agree": 5, "disagree": 0}, "on_each_pair's_order": {"agree": 2, "disagree": 0, "too_close_to_tell": 8}, "mean_difference": -0.248, "mean_absolute_difference_as_percent_of_the_mean_size": 10.4, "mean_absolute_difference_in_changes_between_members_as_percent_of_their_mean_size": 58.1}, "CCSD(T) against ωB97M-V": {"on_each_member's_sign": {"agree": 5, "disagree": 0}, "on_each_pair's_order": {"agree": 6, "disagree": 0, "too_close_to_tell": 4}, "mean_difference": -0.058, "mean_absolute_difference_as_percent_of_the_mean_size": 2.4, "mean_absolute_difference_in_changes_between_members_as_percent_of_their_mean_size": 25.6}}}, {"quantity": "the peak of the total cross section for ionisation by electrons, in Å²", "methods_and_checks": ["The binary-encounter-Bethe (BEB) model, on PySCF's Hartree–Fock orbitals with its threshold moved to DFT's ionisation energy, or on G₀W₀'s levels from ωB97X-D3(BJ). Both have core potentials beyond Ne. On 1 measured peak cross section of a transition metal's compound, BEB on Hartree–Fock's levels is off by 0.30 Å² (2.0%), but that is too few to judge."], "members": [{"member": "WCl4", "BEB on Hartree–Fock's levels": 16.0, "BEB on G₀W₀'s levels": 18.6}, {"member": "WCl3Br", "BEB on Hartree–Fock's levels": 16.8, "BEB on G₀W₀'s levels": 19.5}, {"member": "WCl2Br2", "BEB on Hartree–Fock's levels": 17.7, "BEB on G₀W₀'s levels": 20.4}, {"member": "WClBr3", "BEB on Hartree–Fock's levels": 18.5, "BEB on G₀W₀'s levels": 21.4}, {"member": "WBr4", "BEB on Hartree–Fock's levels": 19.4, "BEB on G₀W₀'s levels": 22.3}], "agreement": {"BEB on G₀W₀'s levels against BEB on Hartree–Fock's levels": {"on_each_member's_sign": {"agree": 5, "disagree": 0}, "on_each_pair's_order": {"agree": 10, "disagree": 0}, "mean_difference": 2.76, "mean_absolute_difference_as_percent_of_the_mean_size": 15.6, "mean_absolute_difference_in_changes_between_members_as_percent_of_their_mean_size": 9.4}}}, {"quantity": "the mean static electronic polarisability, in Å³", "methods_and_checks": ["ωB97M-V without its VV10 term, in PySCF, with all electrons in x2c-TZVPPall and diffuse functions. The polarisability is the electronic part alone, from the dipole in small static fields. The check that follows covers only the members that are marked as within it. On 16 measured polarisabilities (of hydrides, halides, three metallocenes and OsO4), ωB97M-V is off by a mean of 0.31 Å³ (3.6%), which passes the limit of 6% that was set beforehand, as do its trends."], "members": [{"member": "WCl4", "ωB97M-V": 15.3}, {"member": "WCl3Br", "ωB97M-V": 16.5}, {"member": "WCl2Br2", "ωB97M-V": 17.7}, {"member": "WClBr3", "ωB97M-V": 18.9}, {"member": "WBr4", "ωB97M-V": 20.2}]}]}